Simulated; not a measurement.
{"formula": "TlSbS2", "space_group": "P-1", "property": "relaxed structure and ground state", "method": {"name": "r²SCAN+D3", "program": "dft", "in_general": "The crystal is relaxed with density functional theory in a plane-wave PAW code, using r²SCAN+D3, with spin. That is r²SCAN, a meta-GGA functional, with the D3(BJ) correction for dispersion forces. DFT starts from a learned potential's guess (PET-MAD or PET-OMat) where that lies near the starting structure, and from the starting structure too where the guess goes far. A few collinear magnetic orders are tried wherever a moment survives, and the relaxation keeps the starting symmetry unless such an order lowers it. All this is at 0 K, for perfectly ordered crystals, without zero-point energy, spin–orbit coupling or a Hubbard U. D3 adds an attraction between pairs of atoms, whose strength goes by their elements and their numbers of neighbours. It is used with Becke–Johnson damping and without its three-body term. D4 has one, but its pair terms differ too, since they depend on charges and have other fitted numbers. In the binding between layers, chains or molecules, that difference outweighed the triples in about half of 38 crystals that we compared. For some elements the pairs' strength can change abruptly with the number of neighbours, which put steps of up to 75 meV per atom in the energies of their measured crystals as we scaled the cells. Such steps turned up with Cr, Mn, Fe, Co, Ni, Ge, Mo, Tc, Ru, Pd, In, Sn, W, Re, Tl and Pb, though seldom with some of them.", "caveats": ["Spin–orbit coupling, which is left out, may narrow this gap. In our tests on 202 insulators with thallium, pooled over methods from PBE and r²SCAN to hybrids and G₀W₀, it took 0.15 eV off the gap in the median, and up to 1.0."]}, "notes": ["The dispersion term of r²SCAN+D3 can change abruptly with an atom's number of neighbours. As we scaled measured crystals' cells, this put steps of up to 6 meV per atom in the energies of some with Tl. We didn't check this crystal or its elements' references for such a step. One could make its cell and energy wrong."], "structure": {"cell": {"a": 6.163, "b": 6.339, "c": 11.776, "alpha": 101.34, "beta": 97.43, "gamma": 103.97}, "sites": [["Tl", "2i", 0.0611, 0.3096, 0.161], ["Tl", "2i", 0.4, 0.7168, 0.5846], ["Sb", "2i", 0.0947, 0.2154, 0.6552], ["Sb", "2i", 0.4706, 0.7866, 0.0941], ["S", "2i", 0.087, 0.1819, 0.4061], ["S", "2i", 0.1262, 0.2115, 0.8802], ["S", "2i", 0.4861, 0.8133, 0.8619], ["S", "2i", 0.5012, 0.7815, 0.3255]], "relaxed_in": "r²SCAN+D3", "starting_structure": "a measured one from the Crystallography Open Database", "before_relaxation": {"space_group": "P-1", "cell": {"a": 6.123, "b": 6.293, "c": 11.838, "alpha": 101.34, "beta": 98.39, "gamma": 103.21}, "sites": [["Tl", "2i", 0.0616, 0.3084, 0.1619], ["Tl", "2i", 0.3944, 0.7154, 0.582], ["Sb", "2i", 0.0961, 0.2163, 0.6583], ["Sb", "2i", 0.4641, 0.7844, 0.093], ["S", "2i", 0.088, 0.18, 0.4044], ["S", "2i", 0.132, 0.221, 0.8806], ["S", "2i", 0.485, 0.811, 0.8603], ["S", "2i", 0.499, 0.778, 0.3231]]}}, "values": {"volume_Å3_per_atom": 26.88, "density_g_per_cm3": 6.03, "formation_energy_eV_per_atom": -0.423, "band_gap_eV": 1.57, "least_direct_gap_eV": 1.59, "magnetic_order": "none"}, "measured": ["Measured at an unlisted temperature: a = 6.123 Å, b = 6.293 Å, c = 11.838 Å, α = 101.34°, β = 98.39° and γ = 103.21° (Rey et al., Acta Crystallographica C, 1983; COD 9007704). The relaxed volume is 0.8% larger. In the measured cell, the relaxed fractional coordinates put every atom within 0.07 Å of its measured place."], "notes_on_the_results": {"notes": ["Relaxed TlSbS₂: space group P-1, 16 atoms in the primitive cell, 26.88 Å³ per atom, 6.03 g/cm³", "Neighbours: Tl1 has 7 S at 3.10 to 3.59 Å and 2 Sb at 3.73 and 3.75 Å. Tl2 has 6 S at 3.03 to 3.55 Å, 1 Sb at 3.59 Å and 1 Tl at 3.63 Å [1 more S at 3.68 Å]. Sb1 has 4 S at 2.41 to 2.89 Å and 1 Tl at 3.59 Å [SbS₄, all to one side, with angles of 84 to 174°]. Sb2 has 4 S at 2.43 to 2.78 Å, 2 Sb at 3.72 and 3.80 Å and 1 Tl at 3.73 Å [SbS₄, all to one side, with angles of 86 to 174°]. S1 has 2 Sb at 2.41 and 2.89 Å and 4 Tl at 3.05 to 3.55 Å. S2 and S4 have 2 Sb at 2.46 to 2.71 Å (92 to 94° apart) and 3 Tl at 3.03 to 3.59 Å. S3 has 2 Sb at 2.43 and 2.78 Å (93° apart) and 3 Tl (1 at 3.10, 1 at 3.15 and 1 at 3.24 Å).", "The strongest bonds, judged by their lengths, form a three-dimensional network, which would be layers without the Tl–S bonds of 3.54 Å or more.", "DFT ends in this structure both from the starting structure and from a learned potential's guess.", "Formation energy: −0.423 eV per atom, from hcp Tl (space group P6_3/mmc), rhombohedral Sb (space group R-3m) and orthorhombic S₈ (space group Fddd).", "Magnetism: no moments survive from a start with parallel spins.", "Band gap (r²SCAN+D3): 1.57 eV, indirect, from a point near k = (−0.43, 0.15, 0.16) to a point near k = (−0.47, 0.06, 0.21). At their nearest, the two edges' k-points lie 0.11 Å⁻¹ apart. The least direct gap is 1.59 eV, at a point near k = (−0.44, 0.13, 0.18). Spin–orbit coupling, which is left out, may narrow this gap. In our tests on 202 insulators with thallium, pooled over methods from PBE and r²SCAN to hybrids and G₀W₀, it took 0.15 eV off the gap in the median, and up to 1.0. Here k is in the reciprocal axes of the conventional cell."]}, "run_times": {"this_calculation": ["r²SCAN+D3 single point, 2 runs (16 atoms, 24 k-points, spin-polarised): 5 to 12 s each on 16 vCPUs (AMD EPYC).", "r²SCAN+D3 relaxation, 4 runs (16 atoms): from 6 s (18 k-points, 6 steps) to 19 s (24 k-points, 11 steps) on 16 vCPUs, summing to 42 s.", "r²SCAN+D3 single point with band energies, 3 runs (16 atoms, 24 k-points): from 6 s (bands at 33 k-points) to 14 s (bands at 132 k-points) on 16 vCPUs (AMD EPYC), summing to 26 s.", "r²SCAN+D3 single point with band energies (16 atoms, 24 k-points, bands at 15 k-points): 20 s on 4 vCPUs (Intel Xeon).", "s-dftd3, D3 dispersion energies at several volumes (16 atoms): 1 s on 4 vCPUs (AMD EPYC).", "Together these used 24 vCPU-minutes."]}}